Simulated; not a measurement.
{"step": "WF6* + SiH3* → WF5* + SiH3F*", "face": "W(110)", "about": "Part of a network of reactions for the thermal atomic layer deposition of W on itself. The slab was cut from the crystal at rev-vdW-DF2's lattice (a = 3.172 Å), and is 6.7 Å thick, with its lowest 50% of atoms held. In rev-vdW-DF2's tests of this slab with Cl, CO and an adatom, a finer k-mesh than the energies' moved an energy of adsorption by up to 0.04 eV (2.1%), a wider cell (where the site was the same) by 0.010 eV (0.5%), and more held layers by 0.02 eV (0.8%), where the percentages are of those energies' mean size.", "method": "Plane-wave PAW DFT in our DFT code. rev-vdW-DF2 made the structures and vibrations, from starts that learned potentials proposed, and r²SCAN+rVV10, optB88-vdW and RPBE are single points on those structures. optB88-vdW is close kin to rev-vdW-DF2, so their agreement shows little, and RPBE has no dispersion, so it binds large fragments too weakly. A star marks what is adsorbed. Each fragment is alone in its cell on a clean face, where a film that grows is crowded and rough. Energies are electronic, with no zero-point energy unless they say so. The slab is W64, with its lowest 32 atoms held, in a cell of 1.14 nm² by 25 Å, with a dipole correction. Its k-mesh is 3×3 for structures and 3×3 for energies, which are extrapolated from a Gaussian smearing of 0.2 eV. Each energy had a search for lower electronic states. rev-vdW-DF2's also tested for a magnet, and the other methods have spin only where it found one. Wavenumbers are with the slab held still, so by the reduced mass the stretch of a bond to one of its atoms is too low, by up to about half where that atom is much the lighter. Reactants and products are each at their lowest found, and apart, from runs that aren't among those timed here. For a metal complex that any cycle doses, a whole silane, H2, O2, O3 and N2O, that is only among the forms in which it lands from the gas. Atoms count as bonded within 1.22 times the sum of their covalent radii plus 0.1 Å, and hollows of different stacking aren't told apart.", "search": "The learned potential PET-MAD began 36 scans and 80 guesses with the bonds half made, and refined the lowest. Another learned potential climbed from 32 copies of the lowest tops. DFT tried 2 of the lowest paths, and a lower one may exist. Moves between sites and conformers are taken to be faster than the step. One calculator jumped between all these structures, which is the likely cause of any warning on its trajectory's energy.", "known_errors": ["Against 15 barriers of small molecules on Ru, Rh, Ir and NiAl, derived from measurements (three are those of functionals that match molecular beams, one of them RPBE), the mean absolute error was 0.41 eV (46% of the mean size) in rev-vdW-DF2, 0.50 (55%) in r²SCAN+rVV10, 0.35 (39%) in optB88-vdW and 0.16 (18%) in RPBE. On average rev-vdW-DF2 put the 7 from the gas 0.56 eV (77%) too low, the 5 splittings on the surface 0.29 eV (31%) too low and the 3 recombinations 0.28 eV (22%) too high. In rev-vdW-DF2, 29 differences between them of over 0.2 eV (0.87 on average) were 58% off, and 86% had the right sign. So rev-vdW-DF2 missed our pass mark (0.2 eV and 25%, with differences under 50% off and 85% right in sign). RPBE met it. Trends between faces are barely tested. No measured case had a halogen, a precursor or a large ligand, or was on Mo or a silicide.", "In all 26 whole reactions that were checked against tabulated enthalpies (of metal halides, carbonyls and RuO₄), all four methods put the way from the gaseous precursor to the film too far uphill, by a mean 1.6 to 1.9 eV a molecule (47% to 57% of the mean size). Their spread doesn't show this error, and how it's shared among the steps is unknown.", "A random 162 steps were searched again on PET-MAD alone, about three times as hard and from another seed. In rev-vdW-DF2 its top was over 0.1 eV lower (about 14% of a typical barrier) in 24, and that much higher in 11. Only 10 of the lower ones were converged saddles that lead to the products, and those were at most 0.5 eV lower.", "As a test of the program alone, VASP made r²SCAN+rVV10 single points on the same structures for 1099 steps of smaller fragments without spin. Its barriers differed from our DFT code's by a mean 0.004 eV (0.6% of their mean size), and by at most 0.03."], "outcome": "The top is a saddle that was converged on DFT's forces, with a negative curvature along its mode. DFT relaxations from its two sides gave the structures before and after it. Those could stop at 0.05 eV/Å, so either may be a shelf and no true minimum. It's the highest point of a path of several stages, not all of which DFT followed. The reactants are still whole on both sides of this saddle, so it only changes how they're bound. ", "top_above_the_reactants_eV": {"rev-vdW-DF2": -0.01, "r²SCAN+rVV10": -0.04, "optB88-vdW": -0.01, "RPBE": 0.08, "range": "0.12 eV, of values near zero (0.03 eV without RPBE)"}, "reaction_energy_eV": {"rev-vdW-DF2": -2.3, "r²SCAN+rVV10": -2.5, "optB88-vdW": -2.11, "RPBE": -1.92, "range": "0.58 eV, 26% of their mean size (0.39 eV without RPBE)", "signs": "agree"}, "rates": {"about": "By transition-state theory, at kT/h over the highest in free energy of the top and the two sides, with no tunnelling, diffusion or count of equivalent paths. Where two fragments meet, a constant is per site, and is to be multiplied by both coverages. The adsorbate's atoms vibrate harmonically on a rigid slab, with imaginary modes and those under 50 cm⁻¹ raised to that, which understates the entropy of what is loosely bound.", "°C": [200, 300, 400], "forward": {"rev-vdW-DF2_zero_point_change_to_the_top_eV": -0.01, "rev-vdW-DF2_prefactor_over_the_top_at_300_°C_per_s": "2.8e+12", "log10_rate_constant_per_s": {"rev-vdW-DF2": [12.6, 12.6, 12.6], "r²SCAN+rVV10": [13.0, 12.9, 12.9], "optB88-vdW": [12.7, 12.6, 12.6], "RPBE": [11.6, 11.8, 11.9], "range": [1.4, 1.1, 1.0], "range_without_RPBE": [0.4, 0.3, 0.3]}}, "backward": {"rev-vdW-DF2_zero_point_change_to_the_top_eV": -0.04, "rev-vdW-DF2_prefactor_over_the_top_at_300_°C_per_s": "4.1e+13", "log10_rate_constant_per_s": {"rev-vdW-DF2": [-10.5, -6.2, -3.2], "r²SCAN+rVV10": [-12.2, -7.7, -4.5], "optB88-vdW": [-8.5, -4.5, -1.8], "RPBE": [-7.4, -3.7, -1.0], "range": [4.8, 4.0, 3.5], "range_without_RPBE": [3.7, 3.2, 2.7]}}}, "in_rev-vdW-DF2": {"apart": {"WF6*": "F to 1 W (×3)", "SiH3*": "Si to 3 W; H to 1 W (×2)", "WF5*": "W to 4 W; F to 1 W (×4)", "SiH3F*": "Si to 3 W; H to 1 W (×3)"}, "along_the_path": {"before": {"eV_against_the_top_on_the_structures_mesh": -0.05, "parting_W1–F6_Å": 1.98, "forming_F6–Si8_Å": 3.72, "bonded": "F to 1 W (×3); Si to 3 W; H to 1 W (×2)"}, "top": {"eV_against_the_top_on_the_structures_mesh": 0.0, "parting_W1–F6_Å": 1.97, "forming_F6–Si8_Å": 3.76, "bonded": "F to 1 W (×3); Si to 3 W; H to 1 W (×2)"}, "after": {"eV_against_the_top_on_the_structures_mesh": -0.6, "parting_W1–F6_Å": 2.07, "forming_F6–Si8_Å": 3.92, "bonded": "W to 3 W; F to 1 W (×3); Si to 4 W; H to 1 W (×2)"}}, "at_the_top": {"bonds_to_the_slab_Å": {"F3–W(s)": [2.16], "F4–W(s)": [2.15], "F6–W(s)": [2.22], "Si8–W(s)": [2.5, 2.5, 2.68], "H10–W(s)": [1.82], "H11–W(s)": [1.82]}, "own_bonds_Å": {"W1–F2": 1.87, "W1–F3": 2.03, "W1–F4": 2.03, "W1–F5": 1.84, "W1–F6": 1.97, "W1–F7": 1.87, "Si8–H9": 1.49, "Si8–H10": 1.77, "Si8–H11": 1.77}, "bader_charge_e": -1.55, "bader_charges_e": {"W1": 2.86, "F2": -0.58, "F3": -0.72, "F4": -0.72, "F5": -0.58, "F6": -0.7, "F7": -0.59, "Si8": 1.04}, "work_function_eV": {"clean": 5.02, "with_it": 5.27}, "d_band_centre_of_the_bonded_atoms_when_clean_eV": 0.0, "moment_of_the_cell_μB": 1.08, "largest_move_of_a_slab_atom_Å": 0.09, "wavenumbers_cm-1": "47i 45 47 68 86 87 106 146 156 178 182 217 235 243 246 289 328 352 361 377 405 425 448 450 616 648 658 664 897 958 1622 1636 2169", "structure_Å": "W1 0.00 0.00 3.39; F2 -1.35 -0.66 4.50; F3 -0.55 -1.57 2.23; F4 1.30 1.05 2.24; F5 1.45 -1.02 3.91; F6 -1.32 0.93 2.26; F7 0.15 1.50 4.49; Si8 -1.10 4.67 1.91; H9 -1.11 4.67 3.40; H10 -2.45 3.52 1.85; H11 -0.57 6.36 1.86; W(s) -0.47 -1.63 0.08; W(s) 1.37 1.02 0.09; W(s) -1.42 0.99 0.04; W(s) -2.34 3.57 0.04; W(s) 0.47 3.61 0.02; W(s) -0.47 6.22 0.05"}}, "notes": ["WF6* is taken as it lands from the gas, with no full bond from its W to the slab. A form with one may be much lower, and may be the one in which it lands on another face.", "In r²SCAN+rVV10 the top lies below the reactants or the products, so the barrier is only the rise to the higher of those."], "run_times": ["a search for a fragment's poses with the learned potential PET-MAD (71 atoms): 492 s on 16 vCPUs (AMD EPYC).", "a search for a step's saddles with the learned potential PET-MAD (75 atoms): 1,933 s on 16 vCPUs (Intel Xeon).", "a run of our DFT code that needed more memory (75 atoms): 20,397 s on 16 vCPUs (AMD EPYC).", "rev-vdW-DF2 search for a saddle and its ends in our DFT code, with the learned potential PET-MAD choosing the steps (75 atoms): 25,497 s on 32 vCPUs (Intel Xeon).", "rev-vdW-DF2 relaxation of a slab in our DFT code (64 atoms): 78 s on 16 vCPUs (Intel Xeon).", "rev-vdW-DF2 single point on a slab in our DFT code, with a search for lower electronic states, 3 runs (64 to 75 atoms): 122 to 1,372 s each on 16 vCPUs (AMD EPYC, Intel Xeon).", "r²SCAN+rVV10 single point on a slab in our DFT code, with a search for lower electronic states, 2 runs (64 to 75 atoms): 151 to 2,172 s each on 16 vCPUs (AMD EPYC, Intel Xeon).", "optB88-vdW single point on a slab in our DFT code, with a search for lower electronic states, 2 runs (64 to 75 atoms): 45 to 1,189 s each on 16 vCPUs (AMD EPYC, Intel Xeon).", "RPBE single point on a slab in our DFT code, with a search for lower electronic states, 2 runs (64 to 75 atoms): 29 to 394 s each on 16 vCPUs (AMD EPYC).", "searches for saddles and their ends with a learned potential, and not DFT (75 atoms): 38 s on one shared H100.", "rev-vdW-DF2 force constants of an adsorbate by finite differences in our DFT code, 2 runs (75 atoms): 1,386 to 1,990 s each on 16 vCPUs (AMD EPYC)."]}